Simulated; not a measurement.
{"formula": "MgIr2Zn3Ge2", "space_group": "P3m1", "property": "plasma frequency and Fermi velocity", "method": {"name": "r²SCAN", "program": "The DFT code and BoltzTraP2 26.3.1", "known_error": "In our tests on 28 metals, its plasma frequencies missed the measured ones by 13% in the median and were mostly too high, most of all in the magnets Fe and FeSn, at 1.7 and 2.6 times the measured."}, "notes": ["BoltzTraP2 interpolated the bands from 1424 irreducible k-points. The sums over the Fermi surface are at 300 K, without spin–orbit coupling. The plasma frequency is Drude's, unscreened. All electrons are taken to have one mean free path λ, which isn't calculated. Correlations that make electrons heavier are left out."], "structure": {"cell": {"a": 4.181, "c": 8.345}, "sites": [["Mg", "1a", 0, 0, 0], ["Ir", "1a", 0, 0, 0.3288], ["Ir", "1b", "1/3", "2/3", 0.8232], ["Zn", "1a", 0, 0, 0.6427], ["Zn", "1b", "1/3", "2/3", 0.1547], ["Zn", "1b", "1/3", "2/3", 0.5056], ["Ge", "1c", "2/3", "1/3", 0.3207], ["Ge", "1c", "2/3", "1/3", 0.8189]], "relaxed_in": "r²SCAN", "starting_structure": "a calculated one from the Open Quantum Materials Database"}, "values": {"plasma_frequency_eV": 5.32, "rms_fermi_velocity_1e5_m_per_s": 9.94, "resistivity_times_mean_free_path_1e-16_ohm_m2": 17.7, "lowest_plasma_frequency_eV": 1.51, "highest_plasma_frequency_eV": 6.43, "resistivity_times_mean_free_path_along_best_axis_1e-16_ohm_m2": 12.2, "resistivity_times_mean_free_path_along_worst_axis_1e-16_ohm_m2": 193}, "ground_state": {"method": "r²SCAN", "program": "dft", "energy_above_hull_meV_per_atom": 0, "magnetic_order": "none"}, "notes_on_the_results": {"notes": ["The plasma frequency is 6.43 eV in the ab plane and 1.51 along c, with a root mean square of 5.32. On their own k-mesh, these sums have 0.17 states per eV and atom at the Fermi level.", "The resistivity times λ is 12.2 × 10⁻¹⁶ Ω m² in the ab plane and 193 along c, with a harmonic mean of 17.7."]}, "run_times": {"this_property": ["r²SCAN single point with band energies (8 atoms, 450 k-points, bands at 84 k-points): 19 s on 4 vCPUs (AMD EPYC).", "r²SCAN single point with band energies, 6 runs (8 atoms, 450 k-points): from 11 s (bands at 198 k-points) to 47 s (bands at 1,424 k-points) on 16 vCPUs (AMD EPYC), summing to 2.1 min.", "BoltzTraP2, band interpolation and Boltzmann transport, 4 runs (8 atoms, 4 bands): from 10 s (512 irreducible k-points) to 16 s (1,424 irreducible k-points) on 4 vCPUs (Intel Xeon), summing to 49 s.", "Together these used 38 vCPU-minutes."]}}